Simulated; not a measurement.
{"formula": "Sr2AgAs2", "space_group": "C2/m", "property": "band gap", "method": {"name": "HSE06, without phonons or spin–orbit coupling, but for the values that name the coupling", "program": "dft", "known_error": "In our tests on 80 compounds of Cu or Ag, HSE06 missed the measured gap by 0.35 eV on average, and was usually too narrow."}, "notes": ["The change that spin–orbit coupling makes to the gap is from HSE06 made self-consistent with it.", "Coordinates of k are in the reciprocal axes of the conventional cell."], "caution": "The crystal's structure or ground state is in some doubt; see the notes after the results.", "structure": {"cell": {"a": 11.603, "b": 4.43, "c": 11.113, "beta": 112.39}, "sites": [["Sr", "4i", 0.0859, 0, 0.4076], ["Sr", "4i", 0.3063, 0, 0.8504], ["Ag", "4i", 0.4197, 0, 0.1823], ["As", "4i", 0.0522, 0, 0.9208], ["As", "4i", 0.3338, 0, 0.3635]], "relaxed_in": "r²SCAN+rVV10", "starting_structure": "a calculated one from the Alexandria database"}, "values": {"band_gap_eV": 0.18, "gap_type": "indirect", "valence_top_at": "zone-boundary point k = (1, 0, 0)", "conduction_bottom_at": "zone-boundary point k = (0, 0, 0.5)", "least_direct_gap_eV": 0.58, "least_direct_gap_at": "zone-boundary point k = (1, 0, 0)", "band_gap_with_spin_orbit_eV": 0.18, "least_direct_gap_with_spin_orbit_eV": 0.59}, "ground_state": {"method": "r²SCAN+rVV10", "program": "dft", "energy_above_hull_meV_per_atom": 87, "band_gap_eV": 0.0, "magnetic_order": "none"}, "notes_on_the_results": {"notes": ["The remaining notes are on the crystal's structure and ground state.", "The ground state's bands, in r²SCAN+rVV10, touch or overlap only slightly, and that functional can close a real gap."]}, "run_times": {"this_property": ["HSE06 single point with band energies, 6 runs (10 atoms): from 21 s (25 k-points, bands at 4 k-points) to 55 s (36 k-points, bands at 5 k-points) on 16 vCPUs (Intel Xeon), summing to 3.6 min.", "r²SCAN+SOC single point with band energies (10 atoms, 120 k-points, with a search for the band edges over many further k-points): 28 s on 16 vCPUs (Intel Xeon).", "HSE06+SOC single point with band energies, 2 runs (10 atoms, 36 k-points): 2.3 min (bands at 1 k-point) and 3.0 min (bands at 5 k-points) on 32 vCPUs (Intel Xeon).", "r²SCAN single point, 2 runs (10 atoms): 16 s (40 k-points) and 41 s (180 k-points) on 4 vCPUs (Intel Xeon).", "r²SCAN single point (10 atoms, 400 k-points): 16 s on 16 vCPUs (Intel Xeon).", "r²SCAN single point with band energies, 2 runs (10 atoms, 200 k-points): 12 s (bands at 10 k-points) and 34 s (bands at 254 k-points) on 16 vCPUs (Intel Xeon).", "Together these used 4.3 vCPU-hours."]}}